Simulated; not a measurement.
{"formula": "SrRhGe3", "space_group": "I4mm", "property": "surface energy and work function", "of": {"face": "(1 0 1)", "terminations": ["Sr, with Ge at 1.01 Å and Rh at 1.43 Å beneath it as cut", "Ge, with Ge at 0.64 Å and Rh at 1.61 Å beneath it as cut"]}, "method": {"name": "r²SCAN on a slab", "program": "dft", "known_error": "In our r²SCAN tests, work functions were 0.2 eV too low on average and up to 0.7 (37 faces of 16 crystals), and five elements' mean surface energies within 21% of measurement; compounds' are untested."}, "notes": ["The surface stress is rough: in our test on one face of a metal, it went from 0.8 to 1.9 N/m with the mesh and the thickness.", "The cut breaks 24.3 Sr–Ge (3.28 to 3.40 Å), 8.1 Sr–Rh (3.49 Å), 4.1 Ge–Ge (2.73 Å) and 4.1 Rh–Ge (2.46 Å) bonds per nm², for the two new faces together.", "The slab's two sides differ, so its energy and stress are their means, and any pair of numbers is in the order of the terminations.", "The slab is bare and stoichiometric. A learned potential (PET-OMat) chose its cut and starting positions, from which r²SCAN relaxed it, with its middle held. A reconstruction may have been missed, and no other thickness was tried."], "values": {"mean_surface_energy_J_per_m2": 1.04, "work_function_eV": [2.19, 4.65], "mean_tensile_surface_stress_averaged_over_directions_N_per_m": 1.3, "outer_atoms_move_out_from_slab_middle_A": [{"Sr": -0.22}, {"Ge": -0.06}]}, "structure": {"cell": {"a": 4.454, "c": 10.135}, "sites": [["Sr", "2a", 0, 0, 0], ["Rh", "2a", 0, 0, 0.351], ["Ge", "2a", 0, 0, 0.5904], ["Ge", "4b", 0, 0.5, 0.2468]], "relaxed_in": "r²SCAN", "starting_structure": "a calculated one from the Open Quantum Materials Database", "slab": {"atoms": 20, "thickness_A": 16.3, "surface_cell": {"a": 4.45, "b": 5.97, "gamma": 111.9}}}, "ground_state": {"method": "r²SCAN", "program": "dft", "energy_above_hull_meV_per_atom": 0, "magnetic_order": "none"}, "notes_on_the_results": {"notes": ["Another cut of this face gives 1.01 J/m², as the mean of its two sides."]}, "run_times": {"this_property": ["The learned potential PET-OMat, first guess at the structure, which DFT may not use (5 atoms): 9 s on 4 vCPUs (AMD EPYC).", "The learned potential PET-OMat, screening and relaxations of candidate slabs, 3 runs (at most 112 atoms): from 28 s (1 face) to 2.5 min (12 faces) on 16 vCPUs (Intel Xeon), summing to 3.5 min.", "r²SCAN relaxation in a fixed cell, 5 runs (cell with vacuum): from 14 s (15 atoms, 81 k-points, 4 steps) to 3.2 min (40 atoms, 35 k-points, 5 steps) on 16 vCPUs (AMD EPYC), summing to 6.5 min.", "r²SCAN single point, 6 runs: from 26 s (10 atoms, 1,053 k-points) to 3.6 min (40 atoms, 70 k-points, cell with vacuum) on 16 vCPUs (AMD EPYC), summing to 8.9 min.", "r²SCAN single point, 4 runs: from 24 s (5 atoms, 13×13×13 k-mesh) to 85 s (5 atoms, 2,704 k-points) on 4 vCPUs (AMD EPYC), summing to 4.1 min.", "Together these used 5.3 vCPU-hours.", "These runs were for 5 cuts of its faces together."]}}